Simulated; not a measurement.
{"subject": "Diffusion of one Cr adatom at a B step (with a triangular microfacet) of Ag(111)", "series": ["Adatoms at a B step (with a triangular microfacet) of Ag(111), in which the adatom changes", "Cr adatoms at a B step (with a triangular microfacet) of metals' close-packed faces, in which the substrate's metal changes"], "substrate": "The cell has Ag₉₆ and one adatom, in 11.53 × 13.52 Å at 90°, and is 25.5 Å high. It was cut from the fcc crystal (a = 4.077 Å in r²SCAN+rVV10), with close-packed rows along x, and its lowest 48 atoms are held. The slab is the vicinal (3 3 2) face, whose straight steps have no kinks and lie only five or six rows apart. The clean slab was relaxed in each semilocal method, also from one random shake, which found nothing lower by over 0.02 eV. No other reconstruction was tried, whatever the real face does.", "method": {"r²SCAN+rVV10": "Plane-wave PAW in the DFT code, with a cutoff of 510 eV (the middle of a smooth one), 3 × 3 k-points centred on Γ, Gaussian smearing of 0.15 eV extrapolated to zero, and a dipole correction. Spin is collinear, with a free moment. Each site and saddle is converged to 0.03 eV/Å on DFT's own forces, and each saddle's DFT curvature along its path is negative or nearly zero, unless a doubt says otherwise. Forces had an SCF tolerance of 1e-6 eV an atom, which is looser than the default. Each energy had the default, and the program's search for lower electronic states.", "PBEsol": "Converged in the same way at its own lattice constant (-0.6%), with a cutoff of 420 eV. Its points began at r²SCAN+rVV10's, and it had no search of its own for other sites or paths.", "RPBE": "Converged in the same way at its own lattice constant (+3.3%), with a cutoff of 420 eV. Its points began at r²SCAN+rVV10's, and it had no search of its own for other sites or paths.", "search": "The learned potential PET-OMat-S v1.0.0, corrected to this case's 28 r²SCAN+rVV10 points, proposed the structures. From 18 unlike places it found 5 sites and traced 4 paths between sites, and 3 exchanges with one surface atom, of which DFT followed the lowest if it came within about 0.6 eV of the hops. Every energy here is DFT's, but which sites a saddle joins, and the stability of each point in other directions, rest on that corrected potential.", "left_out": "The energies have no zero-point or thermal part, and no spin–orbit coupling. The cell is neutral, and the surface has no defects but those named."}, "known_errors": ["Against 5 measured barriers along steps, r²SCAN+rVV10's median error is 35% (0.27 eV), and against 10 measured Ehrlich–Schwoebel barriers it is 0.15 eV (120% of their mean size), with 0.68 eV the worst. PBEsol's are 39% and 136%, and RPBE's 30% and 98%. Always guessing the median measured value would err by 18% and 0.05 eV (44%), so both miss our marks. It was noticed afterwards that one measured descent probably counts from a trap at the step's brink. Counted so, r²SCAN+rVV10's median error falls to 0.10 eV (85%), which still misses. Real steps have kinks, at which descent can be easier. On flat faces, mostly of metals, r²SCAN+rVV10's barriers have a median error of 26% against 87 measurements, which misses our mark of 20%.", "Against 26 measured adsorption energies of metal atoms, nearly all on metals, r²SCAN+rVV10's median error is 26% (0.53 eV; always guessing the measured median gives 15%), and it binds too strongly in 21. That misses our mark of 10%.", "A harder search from other starts, begun on another potential, was made for 7 random cases of this sort (1 slower one had not ended, and may do worse). It changed none of 27 barriers by over 0.03 eV, and 1 more had a value in only one of the searches. Rearranged structures are only met by chance, and it met one over 0.1 eV below the usual search's lowest in none of those cases.", "In 4 random cases at steps, one more layer with a finer k-mesh and more vacuum changed barriers by a mean of 0.02 eV (4% of their mean size) and at most 0.05 eV, and adsorption energies by a mean of 0.01 eV (1% or less of their mean size) and at most 0.01 eV. It changed one case's Ehrlich–Schwoebel barriers by more, from +0.09 to -0.06 eV by a hop, and from -0.07 to -0.16 by exchange. Wider terraces weren't tried. "], "meanings": "An adsorption energy is from the clean slab and the free atom, and is negative where the atom binds. The terrace's hop runs along the step, between the first and second rows behind the edge's own. A barrier for descending counts from the lowest site at the brink, or from the terrace's if the brink has none. An Ehrlich–Schwoebel barrier is the descent's saddle less that of the terrace's hop. In an exchange the adatom takes the place of an atom of the edge, and pushes it out to the step's foot. Exchange on the terrace and along the foot isn't covered, though on some (100) faces it is the terrace's easier move.", "energies_eV": {"barrier for hopping on the terrace": {"r²SCAN+rVV10": 0.037, "PBEsol": 0.044, "RPBE": 0.033}, "barrier for hopping along the step's foot": {"r²SCAN+rVV10": 0.251, "PBEsol": 0.277, "RPBE": 0.223}, "barrier for descending by a hop": {"r²SCAN+rVV10": 0.417, "PBEsol": 0.47, "RPBE": 0.357}, "Ehrlich–Schwoebel barrier, by a hop": {"r²SCAN+rVV10": 0.399, "PBEsol": 0.436, "RPBE": 0.316}, "barrier for descending by exchange": {"r²SCAN+rVV10": 0.157, "PBEsol": 0.16, "RPBE": 0.104}, "Ehrlich–Schwoebel barrier, by exchange": {"r²SCAN+rVV10": 0.139, "PBEsol": 0.125, "RPBE": 0.062}, "energy at the step's foot, from the terrace": {"r²SCAN+rVV10": -0.594, "PBEsol": -0.654, "RPBE": -0.479}, "adsorption energy at the step's foot": {"r²SCAN+rVV10": -2.537, "PBEsol": -2.774, "RPBE": -1.975}}, "agreement_between_methods": ["The barrier for hopping along the step's foot spans 0.054 eV among these 3 methods, or 22% of their mean size.", "The adsorption energy at the step's foot spans 0.799 eV among these 3 methods, or 33% of their mean size.", "Of descent by a hop and descent by exchange, descent by exchange is lower in r²SCAN+rVV10, PBEsol and RPBE.", "They agree on the sign of each energy that more than one of them gives."], "rates_per_second": {"about": "At 25, 100, 250 and 400 °C, for crossing one copy of that saddle from the site that its barrier counts from, by transition-state theory with no tunnelling or recrossing. Every method takes r²SCAN+rVV10's prefactors, which treat the adatom alone, on a held slab, as a quantum harmonic oscillator. The prefactors haven't been checked against measurements, and an error of 0.1 eV in a barrier changes a rate 49-fold at 25 °C and 5.6-fold at 400 °C.", "hopping on the terrace": {"prefactor": "1.6e12, 1.6e12, 1.6e12, 1.6e12 (from vibrations of 2.1, 2.2 and 4.7 THz at the site, and 2.9 and 4.8 THz across the saddle)", "note": "The barrier is under 3 kT from 25 °C in r²SCAN+rVV10, PBEsol and RPBE. The motion is then no longer by separate hops, and the rate is only a scale.", "r²SCAN+rVV10": "3.7e11, 4.9e11, 6.9e11, 8.3e11", "PBEsol": "2.8e11, 4.0e11, 5.9e11, 7.3e11", "RPBE": "4.3e11, 5.6e11, 7.5e11, 8.8e11", "fastest_over_slowest": "1.5, 1.4, 1.3, 1.2"}, "hopping along the step's foot": {"prefactor": "2.0e12, 2.0e12, 2.0e12, 2.0e12 (from vibrations of 2.4, 3.7 and 4.4 THz at the site, and 4.0 and 4.8 THz across the saddle)", "r²SCAN+rVV10": "1.1e8, 8.1e8, 7.6e9, 2.6e10", "PBEsol": "4.1e7, 3.6e8, 4.2e9, 1.7e10", "RPBE": "3.4e8, 1.9e9, 1.4e10, 4.2e10", "fastest_over_slowest": "8.2, 5.4, 3.3, 2.5"}, "descending by a hop": {"prefactor": "1.9e12, 1.9e12, 1.9e12, 1.9e12 (from vibrations of 2.1, 2.3 and 4.7 THz at the site, and 2.7 and 4.4 THz across the saddle)", "r²SCAN+rVV10": "1.7e5, 4.4e6, 1.8e8, 1.4e9", "PBEsol": "2.1e4, 8.5e5, 5.6e7, 5.7e8", "RPBE": "1.7e6, 2.8e7, 6.9e8, 4.0e9", "fastest_over_slowest": "81, 34, 12, 7"}, "descending by exchange": {"prefactor": "1.6e12, 1.6e12, 1.6e12, 1.6e12 (assumed to be that for hopping on the terrace, so these rates may be tenfold off or more)", "note": "The barrier is under 3 kT from 250 °C in RPBE, and from 400 °C in r²SCAN+rVV10 and PBEsol. The motion is then no longer by separate hops, and the rate is only a scale.", "r²SCAN+rVV10": "3.5e9, 1.2e10, 4.8e10, 1.0e11", "PBEsol": "3.1e9, 1.1e10, 4.5e10, 9.9e10", "RPBE": "2.7e10, 6.2e10, 1.6e11, 2.6e11", "fastest_over_slowest": "8.8, 5.7, 3.5, 2.6"}}, "sites_and_saddles_in_r²SCAN+rVV10": {"terrace site": {"nearest_neighbours_A": "2 Ag at 2.72, 1 Ag at 2.74", "distance_beyond_the_edge's_row_A": -4.15, "height_over_the_edge's_row_A": 2.21, "most_displaced_atom_of_the_slab": "Ag, by 0.05 Å", "adatom's_Bader_charge_e": 0.48, "adatom's_Hirshfeld_moment_muB": 4.78, "cell's_moment_muB": 4.82, "change_in_the_work_function_eV": -0.35, "atoms_around_the_adatom_A": "Cr 0.00 0.00 0.00; Ag 1.47 -0.40 -2.25; Ag -1.48 -0.40 -2.25; Ag 0.00 2.07 -1.80; Ag 0.00 -2.81 -2.61; Ag 2.87 2.03 -1.77; Ag -2.88 2.03 -1.77"}, "saddle on the terrace": {"energy_over_the_terrace_site_eV": 0.037, "nearest_neighbours_A": "2 Ag at 2.66, 2 Ag at 3.15", "distance_beyond_the_edge's_row_A": -3.69, "height_over_the_edge's_row_A": 2.19, "most_displaced_atom_of_the_slab": "Ag, by 0.13 Å", "adatom's_Bader_charge_e": 0.48, "adatom's_Hirshfeld_moment_muB": 4.78, "cell's_moment_muB": 4.82, "change_in_the_work_function_eV": -0.35, "adatom's_rough_share_of_the_motion_along_the_path": 0.99, "atoms_around_the_adatom_A": "Cr 0.00 0.00 0.00; Ag 0.77 -0.89 -2.38; Ag -0.76 1.66 -1.93; Ag -2.10 -0.83 -2.19; Ag 2.11 1.53 -1.77; Ag -0.70 -3.29 -2.70; Ag 0.72 4.01 -1.50; Ag -3.61 1.59 -1.84; Ag 3.62 -0.85 -2.28"}, "site at the brink": {"energy_over_the_terrace_site_eV": 0.019, "nearest_neighbours_A": "1 Ag at 2.71, 1 Ag at 2.72, 1 Ag at 2.75", "distance_beyond_the_edge's_row_A": -1.65, "height_over_the_edge's_row_A": 2.19, "most_displaced_atom_of_the_slab": "Ag, by 0.05 Å", "adatom's_Bader_charge_e": 0.47, "adatom's_Hirshfeld_moment_muB": 4.79, "cell's_moment_muB": 4.76, "change_in_the_work_function_eV": -0.36, "atoms_around_the_adatom_A": "Cr 0.00 0.00 0.00; Ag 1.47 -0.44 -2.24; Ag -1.48 -0.44 -2.23; Ag -0.01 2.02 -1.87; Ag -0.01 -2.84 -2.60; Ag 2.86 1.98 -1.84; Ag -2.87 1.98 -1.84"}, "saddle of the descent by a hop": {"energy_over_the_terrace_site_eV": 0.436, "nearest_neighbours_A": "1 Ag at 2.67, 1 Ag at 2.68", "distance_beyond_the_edge's_row_A": 1.18, "height_over_the_edge's_row_A": 1.88, "most_displaced_atom_of_the_slab": "Ag, by 0.04 Å", "adatom's_Bader_charge_e": 0.4, "adatom's_Hirshfeld_moment_muB": 5.0, "cell's_moment_muB": 4.99, "change_in_the_work_function_eV": -0.36, "adatom's_rough_share_of_the_motion_along_the_path": 0.88, "atoms_around_the_adatom_A": "Cr 0.00 0.00 0.00; Ag -1.47 -0.85 -2.06; Ag 1.48 -0.85 -2.06; Ag 0.00 -3.25 -2.38; Ag 0.00 0.54 -4.06; Ag -4.32 -0.84 -2.05; Ag 4.33 -0.84 -2.05"}, "saddle of the descent by exchange": {"energy_over_the_terrace_site_eV": 0.176, "nearest_neighbours_A": "1 Ag at 2.64, 1 Ag at 2.70, 1 Ag at 2.74", "distance_beyond_the_edge's_row_A": -0.98, "height_over_the_edge's_row_A": 1.82, "most_displaced_atom_of_the_slab": "Ag, by 0.84 Å", "adatom's_Bader_charge_e": 0.49, "adatom's_Hirshfeld_moment_muB": 4.66, "cell's_moment_muB": 4.69, "change_in_the_work_function_eV": -0.24, "adatom's_rough_share_of_the_motion_along_the_path": 0.29, "atoms_around_the_adatom_A": "Cr 0.00 0.00 0.00; Ag -0.11 2.12 -1.56; Ag 1.37 -1.21 -1.99; Ag -1.52 -1.17 -1.96; Ag 2.62 1.25 -1.57; Ag -2.84 1.27 -1.58; Ag -0.09 0.21 -4.07"}, "site at the step's foot": {"energy_over_the_terrace_site_eV": -0.594, "nearest_neighbours_A": "1 Ag at 2.73, 1 Ag at 2.80, 1 Ag at 2.81, 2 Ag at 2.85", "distance_beyond_the_edge's_row_A": 2.49, "height_over_the_edge's_row_A": -0.05, "most_displaced_atom_of_the_slab": "Ag, by 0.10 Å", "adatom's_Bader_charge_e": 0.55, "adatom's_Hirshfeld_moment_muB": 4.58, "cell's_moment_muB": 4.86, "change_in_the_work_function_eV": -0.1, "atoms_around_the_adatom_A": "Cr 0.00 0.00 0.00; Ag 0.00 -1.13 -2.48; Ag -1.45 1.35 -1.99; Ag 1.45 1.35 -1.99; Ag -1.43 -2.44 -0.35; Ag 1.43 -2.44 -0.35; Ag -2.88 -1.08 -2.38; Ag 2.88 -1.08 -2.38; Ag 0.00 3.75 -1.55"}, "saddle along the step's foot": {"energy_over_the_terrace_site_eV": -0.343, "nearest_neighbours_A": "1 Ag at 2.62, 1 Ag at 2.65, 2 Ag at 2.95", "distance_beyond_the_edge's_row_A": 2.46, "height_over_the_edge's_row_A": -0.02, "most_displaced_atom_of_the_slab": "Ag, by 0.21 Å", "adatom's_Bader_charge_e": 0.54, "adatom's_Hirshfeld_moment_muB": 4.62, "cell's_moment_muB": 4.8, "change_in_the_work_function_eV": -0.12, "adatom's_rough_share_of_the_motion_along_the_path": 0.94, "atoms_around_the_adatom_A": "Cr 0.00 0.00 0.00; Ag 0.00 1.48 -2.16; Ag 0.00 -2.63 -0.34; Ag -1.42 -1.05 -2.36; Ag 1.42 -1.05 -2.36; Ag -2.86 1.36 -1.97; Ag 2.86 1.36 -1.97; Ag -2.85 -2.43 -0.37; Ag 2.85 -2.43 -0.37"}}, "clean_surface": {"work_function_eV": {"r²SCAN+rVV10": 4.37, "PBEsol": 4.46, "RPBE": 4.12}}, "free_atom": {"moment_muB": {"r²SCAN+rVV10": 6.0, "PBEsol": 6.0, "RPBE": 6.0}}, "run_times": ["r²SCAN+rVV10 relaxation of a bulk metal in the DFT code (1 atoms): 8 s on 8 vCPUs (AMD EPYC).", "r²SCAN+rVV10 relaxation of a clean slab (96 atoms): 615 s on 16 vCPUs (AMD EPYC).", "search for sites and paths on the learned potential PET-OMat-S v1.0.0 (97 atoms): 188 s on 8 vCPUs (AMD EPYC).", "r²SCAN+rVV10 single points that steer the search in the DFT code, 8 runs (97 atoms): 24 to 28 s each on one H100.", "search for sites and paths on the learned potential PET-OMat-S v1.0.0, corrected to the DFT points so far, 3 runs (97 atoms): 128 to 232 s each on 8 vCPUs (AMD EPYC, Intel Xeon).", "r²SCAN+rVV10 points that settle a minimum, and its search for lower states, in the DFT code, 4 runs (97 atoms): 46 to 55 s each on one H100.", "r²SCAN+rVV10 points that settle a saddle, and its search for lower states, in the DFT code, 4 runs (97 atoms): 55 to 68 s each on one H100.", "r²SCAN+rVV10 single point of a clean slab, with the search for lower states, in the DFT code (96 atoms): 1,608 s on 16 vCPUs (AMD EPYC 9755).", "r²SCAN+rVV10 states of a free atom in the DFT code (1 atoms): 31 s on 8 vCPUs (AMD EPYC).", "r²SCAN+rVV10 single points for the adatom's vibrations in the DFT code, 6 runs (97 atoms): 61 to 84 s each on one H100.", "PBEsol relaxation of a bulk metal in the DFT code (1 atoms): 8 s on 8 vCPUs (AMD EPYC).", "PBEsol relaxation of a clean slab, 2 runs (96 atoms): 49 to 337 s each on 16 vCPUs (AMD EPYC).", "PBEsol single point of a clean slab, with the search for lower states, in the DFT code (96 atoms): 371 s on 16 vCPUs (AMD EPYC).", "PBEsol states of a free atom in the DFT code (1 atoms): 10 s on 8 vCPUs (AMD EPYC).", "PBEsol points that settle a minimum, and its search for lower states, in the DFT code, 4 runs (97 atoms): 34 to 47 s each on one H100.", "PBEsol points that settle a saddle, and its search for lower states, in the DFT code, 4 runs (97 atoms): 41 to 56 s each on one H100.", "RPBE relaxation of a bulk metal in the DFT code (1 atoms): 8 s on 8 vCPUs (AMD EPYC).", "RPBE relaxation of a clean slab, 2 runs (96 atoms): 40 to 499 s each on 16 vCPUs (AMD EPYC).", "RPBE single point of a clean slab, with the search for lower states, in the DFT code (96 atoms): 484 s on 16 vCPUs (AMD EPYC).", "RPBE states of a free atom in the DFT code (1 atoms): 10 s on 8 vCPUs (AMD EPYC).", "RPBE points that settle a minimum, and its search for lower states, in the DFT code, 4 runs (97 atoms): 32 to 41 s each on one H100.", "RPBE points that settle a saddle, and its search for lower states, in the DFT code, 4 runs (97 atoms): 36 to 167 s each on one H100."]}